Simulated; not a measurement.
{"material": "amorphous Si₇₉Zr₂₁ oxide", "family": "silicate glasses and oxynitrides", "design": {"base": "Si", "second": "Zr", "second_percent": 21, "third": null, "third_percent": 0, "fourth": null, "fourth_percent": 0, "nitrogen": 0}, "nominal_atomic_percent": {"O": 66.67, "Si": 26.33, "Zr": 7.0}, "method": "One cell of this glass, which learned potentials quenched from the melt and DFT then relaxed. One cell's values scatter about the glass's. Springs kept the hot anions from pairing. So fast a quench leaves more disorder than a real glass has, and the composition may really crystallise or unmix. VASP then calculated the cells in r²SCAN+rVV10 at one k-point, without spin. A cell counts as relaxed if no force is over 0.15 eV/Å. A learned potential proposes how the ions follow a strain or a field, and directions in which it slides are pinned. That can leave one cell's modulus a fifth too high. The moduli are Voigt's averages, an upper bound. Neighbours are counted within 1.32 times the cation's usual distance to its three nearest anions, and their means are over the cations. The mean bond length averages each kind of bond's median. The formation energy is from the elements' crystals and molecules, whose runs had their own cutoff and k-meshes, with no correction. The electrons' responses are plain r²SCAN's. The spectrum is of independent electrons on a finer mesh, with the empty bands raised by HSE06's shift. Tauc's line is fitted where α is 30,000 to 200,000 per cm, and no gap is given where it ends well below the cells' lowest transitions. The index is at 633 nm, from ε∞ in a finite field, with that spectrum's dispersion.", "check_against_measurements": {"summary": "Against measurements on dense films and bulk glasses of oxides and oxynitrides, this method's mean error, and its root-mean-square error in a change, were: density 1% low and 5% (45 cases); Young's modulus 18% low and 21% (29 cases); index 1% high and 3% (34 cases); dielectric constant κ 3% low and 37% (76 cases); Tauc gap 13% low and 23% (31 cases, and 1 with no value). Over amorphous materials of all sorts, they were 1% high and 2% for 50 bond lengths, and 1% high and 13% for 53 coordination numbers. No formation energy or thermal conductivity was compared.", "properties": {"density": {"bar": "met", "least_change_taken_as_resolved": "12%"}, "Young's modulus": {"bar": "missed, with an error in a change of 21% (23% among films), against a bar of 11% and 64% for predicting no change", "least_change_taken_as_resolved": "26%"}, "refractive index": {"bar": "missed, with an error in a change of 4.1% among films, against a bar of 3.5% and 19% for predicting no change", "least_change_taken_as_resolved": "7%"}, "dielectric constant κ": {"bar": "missed, with an error in a change of 37% (45% among films), against a bar of 15% and 90% for predicting no change", "least_change_taken_as_resolved": "57%"}, "Tauc gap": {"bar": "missed, with an error in a change of 23%, against a bar of 9% and 39% for predicting no change", "least_change_taken_as_resolved": "26%"}, "mean bond length": {"bar": "missed, with an error in a change of 2.7% among films, against a bar of 2% and 22% for predicting no change", "least_change_taken_as_resolved": "4%"}, "mean coordination number": {"bar": "missed, with an error in a change of 13% (15% among films), against a bar of 10% and 69% for predicting no change", "least_change_taken_as_resolved": "17%"}}}, "atoms_in_the_cell": {"O": 66, "Si": 26, "Zr": 7}, "density_g_per_cm3": 2.824, "youngs_modulus_gpa": 66.839, "mean_coordination": 4.273, "mean_bond_length_angstrom": 1.724, "formation_energy_ev_per_atom": -3.095, "static_dielectric_constant": 5.787, "refractive_index": 1.598, "tauc_gap_ev": 6.0, "bulk_modulus_gpa": 48.391, "shear_modulus_gpa": 26.319, "electronic_dielectric_constant": 2.511, "hse06_gap_between_levels_at_gamma_ev": 6.071, "failures": [], "structure_from_the_learned_potential": {"cubic_cell_side_angstrom": 11.285, "positions_angstrom": {"O": [[10.534, 5.346, 3.166], [3.877, 9.452, 1.931], [7.329, 5.925, 1.08], [10.046, 8.913, 5.685], [5.262, 4.468, 0.142], [1.111, 5.258, 9.981], [11.192, 7.642, 7.91], [6.678, 4.19, 6.43], [6.215, 5.387, 3.382], [4.152, 2.209, 1.066], [7.602, 7.442, 8.05], [8.975, 4.912, 5.28], [10.439, 2.075, 8.204], [7.367, 3.313, 1.039], [7.819, 10.2, 4.017], [7.035, 8.473, 5.726], [7.428, 4.824, 10.04], [3.418, 10.234, 6.526], [11.072, 3.46, 4.864], [1.623, 10.852, 1.931], [10.084, 10.332, 7.853], [5.486, 6.54, 6.733], [2.016, 8.271, 10.368], [4.366, 4.382, 7.794], [8.858, 4.561, 7.851], [10.71, 10.927, 0.743], [3.541, 6.818, 1.036], [11.083, 6.685, 0.88], [8.147, 10.223, 0.177], [8.291, 7.138, 3.253], [10.92, 0.78, 3.24], [5.131, 2.892, 3.477], [0.027, 6.122, 5.617], [7.792, 10.056, 8.944], [2.483, 9.882, 4.14], [3.685, 4.841, 2.73], [9.723, 0.294, 5.814], [0.875, 4.316, 1.204], [10.692, 9.479, 2.88], [3.832, 7.344, 3.569], [5.245, 9.508, 4.093], [0.873, 10.597, 6.086], [8.805, 1.199, 1.299], [9.625, 6.378, 9.59], [9.534, 0.99, 10.144], [7.143, 1.628, 8.393], [5.362, 8.977, 7.671], [5.754, 9.054, 10.65], [4.442, 4.697, 5.223], [4.818, 0.304, 8.25], [6.04, 10.915, 6.046], [9.722, 3.752, 10.18], [8.652, 2.456, 6.249], [4.193, 6.728, 9.542], [8.315, 2.485, 3.42], [1.552, 6.348, 2.786], [6.026, 7.826, 2.216], [1.719, 8.155, 5.973], [3.854, 0.586, 3.036], [10.205, 8.779, 10.228], [6.228, 0.311, 10.462], [0.612, 2.548, 10.494], [2.908, 3.786, 10.631], [4.949, 2.423, 9.796], [1.943, 6.056, 7.442], [6.34, 1.13, 2.153]], "Si": [[0.316, 5.668, 1.994], [4.908, 4.467, 3.713], [6.992, 6.535, 2.528], [7.675, 2.06, 2.009], [6.562, 9.837, 4.952], [4.367, 3.169, 11.088], [5.807, 1.2, 9.188], [4.854, 1.694, 2.435], [6.375, 7.82, 7.114], [10.604, 10.298, 6.317], [6.927, 10.121, 10.352], [0.843, 7.003, 6.734], [3.12, 6.331, 2.505], [5.266, 4.943, 6.588], [1.271, 3.969, 10.966], [4.891, 10.437, 7.138], [2.95, 10.565, 2.766], [10.527, 4.985, 4.765], [0.022, 10.853, 2.241], [2.157, 9.674, 5.702], [4.772, 8.497, 2.95], [6.876, 4.629, 0.246], [8.917, 4.957, 9.402], [8.271, 4.029, 6.461], [9.264, 0.1, 0.241], [10.443, 2.364, 9.783]], "Zr": [[9.867, 1.928, 4.498], [3.914, 8.108, 10.886], [3.04, 5.361, 8.871], [9.19, 8.768, 3.89], [8.888, 0.884, 7.791], [9.28, 8.456, 8.57], [0.217, 7.321, 10.325]]}}, "structure_relaxed_by_dft": {"cubic_cell_side_angstrom": 11.255, "positions_angstrom": {"O": [[10.468, 5.365, 3.172], [3.892, 9.435, 1.906], [7.372, 5.864, 1.084], [10.036, 8.875, 5.693], [5.235, 4.482, 0.164], [1.08, 5.235, 9.973], [11.168, 7.624, 7.91], [6.628, 4.174, 6.415], [6.209, 5.363, 3.382], [4.16, 2.193, 1.095], [7.555, 7.414, 8.073], [8.922, 4.908, 5.265], [10.404, 2.073, 8.169], [7.321, 3.247, 0.975], [7.868, 10.166, 4.022], [7.029, 8.446, 5.738], [7.383, 4.812, 9.987], [3.427, 10.238, 6.483], [11.038, 3.465, 4.864], [1.647, 10.844, 1.902], [10.063, 10.317, 7.836], [5.446, 6.525, 6.723], [2.003, 8.246, 10.266], [4.325, 4.344, 7.78], [8.834, 4.545, 7.816], [10.699, 10.89, 0.719], [3.452, 6.814, 1.005], [11.064, 6.696, 0.892], [8.127, 10.17, 0.167], [8.268, 7.118, 3.257], [10.9, 0.785, 3.213], [5.137, 2.882, 3.495], [0.001, 6.127, 5.619], [7.757, 10.062, 8.892], [2.473, 9.821, 4.107], [3.689, 4.83, 2.689], [9.693, 0.291, 5.787], [0.824, 4.297, 1.233], [10.726, 9.444, 2.869], [3.837, 7.327, 3.545], [5.289, 9.471, 4.056], [0.881, 10.582, 6.055], [8.794, 1.164, 1.303], [9.592, 6.364, 9.563], [9.492, 0.985, 10.107], [7.12, 1.673, 8.381], [5.333, 8.966, 7.66], [5.73, 9.041, 10.601], [4.394, 4.703, 5.203], [4.815, 0.323, 8.234], [6.067, 10.894, 6.034], [9.684, 3.744, 10.153], [8.608, 2.438, 6.217], [4.215, 6.686, 9.507], [8.315, 2.52, 3.384], [1.54, 6.312, 2.825], [6.01, 7.764, 2.154], [1.732, 8.137, 5.978], [3.855, 0.576, 3.074], [10.161, 8.767, 10.196], [6.223, 0.335, 10.449], [0.597, 2.531, 10.48], [2.88, 3.778, 10.661], [4.919, 2.442, 9.792], [1.938, 6.03, 7.436], [6.34, 1.095, 2.182]], "Si": [[0.297, 5.669, 2.011], [4.891, 4.458, 3.702], [6.99, 6.496, 2.513], [7.662, 2.038, 1.992], [6.588, 9.807, 4.939], [4.348, 3.171, 11.099], [5.791, 1.23, 9.178], [4.859, 1.674, 2.467], [6.343, 7.797, 7.115], [10.585, 10.277, 6.303], [6.904, 10.107, 10.314], [0.846, 6.989, 6.729], [3.103, 6.319, 2.492], [5.217, 4.93, 6.574], [1.24, 3.953, 10.969], [4.895, 10.432, 7.114], [2.96, 10.531, 2.753], [10.476, 4.988, 4.764], [0.05, 10.829, 2.217], [2.165, 9.653, 5.675], [4.788, 8.47, 2.915], [6.858, 4.601, 0.232], [8.879, 4.946, 9.365], [8.219, 4.012, 6.436], [9.245, 0.079, 0.227], [10.403, 2.354, 9.753]], "Zr": [[9.845, 1.927, 4.475], [3.897, 8.086, 10.812], [3.022, 5.324, 8.873], [9.224, 8.718, 3.877], [8.844, 0.884, 7.762], [9.245, 8.439, 8.536], [0.205, 7.302, 10.29]]}}, "run_times": ["melt and quench on the learned potential PET-MAD-S 1.6 (with VASP's single points, to correct its pressure), 6 runs (99 to 102 atoms): 3,107 to 5,434 s each on 4 vCPUs (AMD EPYC, Intel Xeon).", "r²SCAN+rVV10 relaxation in VASP, 6 runs (99 to 102 atoms): 237 to 618 s each on 16 vCPUs (AMD EPYC, Intel Xeon).", "r²SCAN response to a field in VASP, 4 runs (99 to 102 atoms): 1,832 to 5,166 s each on 16 vCPUs (AMD EPYC).", "r²SCAN+rVV10 force constants in VASP, 4 runs (99 to 102 atoms): 561 to 752 s each on 16 vCPUs (AMD EPYC, Intel Xeon).", "r²SCAN+rVV10 elastic constants in VASP, 6 runs (99 to 102 atoms): 666 to 1,883 s each on 16 vCPUs (AMD EPYC, Intel Xeon).", "HSE06 levels in VASP, 4 runs (99 to 102 atoms): 168 to 244 s each on 16 vCPUs (AMD EPYC, Intel Xeon).", "r²SCAN optical spectrum in VASP, 4 runs (99 to 102 atoms): 377 to 905 s each on 16 vCPUs (AMD EPYC, Intel Xeon)."]}